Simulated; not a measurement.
{"material": "amorphous SiO₂/largely crystalline HfO₂ with an oxide layer of 50% La and 50% Sm", "family": "dipole layers between amorphous silica and largely crystalline hafnia", "design": {"dopant": "La", "codopant": "Sm", "share": 50}, "added_cations_1e14_per_cm2": {"La": 3.63, "Sm": 3.63}, "method": "Learned potentials made this structure. NEP89 quenched the two films, and PET-MAD relaxed them, and then, with every mass set to 25 u, melted the middle of the stack at 5000 K, held it at 3200 K for 4.5 ps, cooled it to 1400 K in 9 ps and then to 100 K, and relaxed it. r²SCAN in our DFT code at 500 eV (PAW, Γ point, dipole correction) then relaxed it for up to 12 steps, towards 0.12 eV/Å. Atoms tagged 0 stayed where the potentials put them, and those tagged 2 moved as one body. The undoped stacks' and crystalline oxides' values were calculated beforehand in our DFT code, with the same PAW files. A threshold shift is the vacuum step of a blank, which is the same stack with a layer of HfO₂, less this stack's. The learned potential is poor for open 4f shells, so it melted Y in place of Sm, and only the DFT relaxation tells the two apart. There Sm is trivalent, with its 4f electrons held in the core, so their levels are left out of the gap.", "check_against_measurements": "This method missed its check: for six elements, differences between mean shifts were 0.32 V off, where 0.25 was allowed and predicting no change gives 0.44. That supports a large change's direction, and not its size. The other quantities are unchecked. No measured shift was compared for Sm.", "limits": "There is no silicon channel, gate metal or fixed charge, and the layer was put at the interface by hand. The potentials have no explicit long-range electrostatics. PET-MAD's energies favour large dipoles more than r²SCAN's do, so it probably exaggerates differences between layers. The slab's free faces can set its gap. The melt's height is fixed by an assumed volume for each oxide, which the added thickness mostly repeats.", "note": "This is one small glass. Its step scatters from glass to glass by 0.6 to 1.2 V, depending on the layer, so only the mean of many is a prediction. A state's shares are as our DFT code divides it among the atoms, and another division would give other shares.", "caution": "Some of these results are doubtful; see the notes after them.", "zero_of_the_shifts": "The blank only adds HfO₂ to HfO₂, which should shift nothing, yet its vacuum step lies 0.26 ± 0.05 V from that of the stack with no layer, for an unknown cause. So the zero of these shifts is unsure by about that much, and those from the blank were mostly more negative than the measured ones.", "threshold_shift_of_all_cells_V": {"mean": -0.546, "standard_error": 0.072, "cells": 128, "mean_from_the_stack_with_no_layer": -0.282}, "r2SCAN": {"vacuum_step_hafnia_less_silica_eV": -1.333, "slab_gap_eV": 4.121, "highest_filled_state_shares": {"O": 0.95, "Si": 0.0, "Hf": 0.05, "La": 0.0, "Sm": 0.0}, "lowest_empty_state_shares": {"O": 0.52, "Si": 0.0, "Hf": 0.47, "La": 0.0, "Sm": 0.01}, "threshold_shift_V": -0.342, "largest_force_left_eV_per_angstrom": 0.136, "dopants": {"La": {"effective_coordination_number": 5.62, "oxygen_bond_angstrom": 2.453, "share_of_its_oxygens_on_Si": 0.57, "share_of_its_oxygens_on_Hf": 0.67}, "Sm": {"effective_coordination_number": 5.55, "oxygen_bond_angstrom": 2.398, "share_of_its_oxygens_on_Si": 0.42, "share_of_its_oxygens_on_Hf": 0.71}}, "Si_O_Si_bridges": 40, "oxygens_on_one_Si": 16, "O_O_bonds": 0}, "structure_from_the_learned_potentials": {"cell_angstrom": [10.5, 10.5, 30.0], "elements": "O O O Si O O O Si Si Si O O O O Si O O O O O O O O O O Si Si O O O Si Si O Si O O Si O O O Si Si Si O Si O O Si O O O O O O O O Si O Si O O Si Si O Si O Si Si O Si O O O Hf O O Hf O O Hf O O O Hf O O Hf Hf Hf O O Hf Hf O O O Hf Hf O O O O O O O Hf O Hf Hf Hf O O O O O O O Hf O O Hf O O Hf O Hf O O O Hf Hf O Hf O O O O O O O O Hf Hf O O O O La La O La Sm Sm O O O Sm O La O O O O Sm", "tags": "10011101101011011000001010011010111000100000101001110010001011000011011122122111111212222111221121222212211112121222111122112111111121211222212111111111111111111111", "positions_angstrom": [[6.514, 2.505, 12.578], [8.244, 7.063, 5.387], [1.873, 1.411, 7.206], [3.319, 1.085, 15.695], [0.536, 6.281, 12.397], [2.296, 6.113, 10.399], [1.326, 9.439, 7.475], [7.028, 5.942, 11.095], [9.917, 2.829, 9.797], [7.905, 9.722, 8.682], [2.664, 9.37, 12.368], [9.821, 8.393, 6.665], [7.275, 6.486, 13.864], [2.616, 1.416, 11.685], [4.308, 3.884, 6.596], [3.669, 1.345, 17.276], [6.139, 3.134, 10.06], [9.495, 9.501, 9.012], [7.973, 9.884, 5.472], [5.726, 4.216, 5.872], [7.394, 2.097, 5.739], [3.8, 10.243, 7.7], [3.708, 3.621, 10.798], [7.485, 3.846, 7.789], [7.277, 5.818, 9.485], [7.238, 3.66, 6.176], [0.405, 1.994, 6.956], [0.889, 2.871, 10.468], [6.033, 9.349, 12.502], [1.698, 5.361, 7.942], [7.296, 8.987, 11.57], [2.68, 9.256, 8.323], [5.536, 5.77, 11.623], [2.019, 10.391, 11.352], [8.639, 2.273, 10.697], [7.784, 0.582, 7.802], [1.443, 4.853, 6.412], [3.001, 4.612, 5.901], [4.491, 0.334, 14.854], [8.394, 4.509, 5.397], [8.338, 4.94, 8.647], [3.43, 1.327, 7.596], [1.965, 6.646, 8.881], [0.536, 7.417, 8.938], [9.929, 10.362, 12.918], [4.382, 4.26, 8.199], [9.512, 4.365, 9.566], [0.031, 8.687, 8.068], [7.431, 8.528, 7.644], [2.326, 9.85, 9.829], [8.501, 9.777, 12.345], [0.038, 9.268, 13.942], [0.649, 3.451, 6.319], [0.347, 5.81, 5.608], [7.108, 9.643, 10.078], [4.195, 2.248, 6.508], [9.213, 5.822, 5.924], [9.158, 5.789, 7.55], [6.434, 6.147, 15.167], [9.852, 1.128, 6.075], [5.872, 4.598, 15.083], [2.262, 2.938, 11.295], [8.248, 0.815, 6.248], [3.086, 7.684, 8.263], [8.273, 8.459, 6.229], [10.147, 2.132, 8.351], [1.995, 5.812, 12.007], [4.62, 3.254, 9.485], [3.798, 1.894, 9.068], [7.286, 3.066, 11.285], [3.238, 6.269, 12.959], [7.705, 7.404, 11.448], [9.2, 1.042, 22.337], [5.276, 9.879, 23.038], [9.249, 4.014, 19.169], [4.003, 2.736, 24.235], [5.476, 6.199, 22.725], [9.569, 7.934, 21.793], [0.696, 6.051, 20.57], [0.715, 4.34, 19.38], [3.05, 2.691, 15.3], [2.084, 4.115, 12.428], [7.121, 10.215, 18.015], [2.896, 7.762, 23.982], [0.396, 6.123, 18.12], [1.108, 4.412, 22.542], [5.37, 2.666, 22.695], [7.83, 0.999, 23.873], [0.438, 6.408, 22.525], [4.423, 5.35, 18.032], [0.468, 1.079, 18.024], [8.898, 0.668, 18.312], [2.656, 4.415, 23.845], [3.457, 9.717, 24.43], [8.963, 3.843, 22.019], [7.219, 6.926, 21.693], [0.037, 2.61, 22.802], [1.29, 0.773, 19.759], [6.075, 8.148, 23.527], [6.924, 5.987, 24.222], [3.862, 4.319, 22.2], [6.39, 4.385, 22.318], [2.849, 5.422, 16.164], [8.79, 9.52, 23.836], [1.201, 8.357, 23.072], [3.91, 7.077, 17.139], [8.213, 7.7, 19.009], [4.633, 4.458, 19.909], [7.731, 3.549, 20.431], [8.051, 7.621, 23.397], [8.623, 1.965, 16.721], [9.198, 2.669, 24.355], [0.718, 2.487, 20.626], [1.525, 2.745, 24.407], [1.626, 6.17, 24.286], [1.18, 0.753, 22.867], [3.315, 0.214, 19.681], [6.425, 7.457, 19.885], [7.652, 1.888, 19.356], [4.869, 6.325, 20.62], [10.287, 9.849, 22.274], [3.929, 7.789, 22.324], [5.474, 9.15, 20.629], [7.56, 8.439, 17.073], [6.213, 0.056, 24.613], [3.403, 3.629, 17.201], [5.532, 2.741, 20.581], [2.491, 8.151, 16.019], [9.693, 9.235, 17.243], [3.395, 8.815, 20.387], [0.869, 5.587, 16.303], [6.74, 4.967, 19.463], [7.962, 4.313, 23.72], [1.187, 3.738, 17.351], [6.493, 0.938, 22.309], [2.984, 7.83, 18.799], [5.317, 3.067, 17.973], [6.723, 2.752, 24.203], [9.354, 6.045, 23.733], [3.879, 0.94, 22.359], [4.081, 6.027, 24.244], [0.716, 9.036, 15.774], [2.755, 1.135, 24.006], [9.868, 10.335, 20.073], [7.442, 6.317, 16.466], [1.825, 0.345, 15.532], [2.816, 3.765, 19.265], [4.137, 8.513, 13.696], [0.184, 2.238, 15.627], [10.45, 7.163, 15.447], [6.916, 0.552, 14.128], [5.352, 1.036, 18.944], [10.312, 7.863, 19.472], [1.423, 9.309, 20.701], [7.335, 9.254, 15.33], [5.698, 7.877, 17.971], [4.645, 4.499, 13.06], [10.124, 4.529, 15.1], [7.343, 3.994, 17.247], [7.834, 4.605, 11.685], [0.413, 0.077, 11.643], [5.124, 7.103, 15.414], [9.476, 1.147, 13.802], [9.422, 6.232, 13.744]]}, "structure_after_r2SCAN": {"cell_angstrom": [10.5, 10.5, 30.0], "elements": "O O O Si O O O Si Si Si O O O O Si O O O O O O O O O O Si Si O O O Si Si O Si O O Si O O O Si Si Si O Si O O Si O O O O O O O O Si O Si O O Si Si O Si O Si Si O Si O O O Hf O O Hf O O Hf O O O Hf O O Hf Hf Hf O O Hf Hf O O O Hf Hf O O O O O O O Hf O Hf Hf Hf O O O O O O O Hf O O Hf O O Hf O Hf O O O Hf Hf O Hf O O O O O O O O Hf Hf O O O O La La O La Sm Sm O O O Sm O La O O O O Sm", "tags": "10011101101011011000001010011010111000100000101001110010001011000011011122122111111212222111221121222212211112121222111122112111111121211222212111111111111111111111", "positions_angstrom": [[6.634, 2.368, 12.577], [8.244, 7.063, 5.387], [1.873, 1.411, 7.206], [3.448, 1.094, 15.366], [0.42, 6.259, 12.478], [2.196, 6.105, 10.408], [1.326, 9.439, 7.475], [6.925, 5.933, 10.992], [9.909, 2.822, 9.785], [7.905, 9.722, 8.682], [2.57, 9.4, 12.353], [9.821, 8.393, 6.665], [6.682, 5.903, 13.59], [2.601, 1.439, 11.683], [4.308, 3.884, 6.596], [3.834, 1.454, 16.918], [6.097, 3.056, 10.065], [9.495, 9.501, 9.012], [7.973, 9.884, 5.472], [5.726, 4.216, 5.872], [7.394, 2.097, 5.739], [3.8, 10.243, 7.7], [3.661, 3.641, 10.776], [7.485, 3.846, 7.789], [7.32, 5.908, 9.42], [7.238, 3.66, 6.176], [0.405, 1.994, 6.956], [0.885, 2.858, 10.427], [6.032, 9.342, 12.439], [1.698, 5.361, 7.942], [7.267, 8.956, 11.504], [2.68, 9.256, 8.323], [5.373, 5.827, 11.266], [2.016, 10.43, 11.298], [8.638, 2.245, 10.663], [7.784, 0.582, 7.802], [1.443, 4.853, 6.412], [3.001, 4.612, 5.901], [4.626, 0.212, 14.666], [8.394, 4.509, 5.397], [8.338, 4.94, 8.647], [3.43, 1.327, 7.596], [1.965, 6.646, 8.881], [0.536, 7.417, 8.938], [9.954, 10.274, 12.72], [4.382, 4.26, 8.199], [9.495, 4.36, 9.581], [0.031, 8.687, 8.068], [7.431, 8.528, 7.644], [2.371, 9.872, 9.81], [8.5, 9.784, 12.154], [0.037, 9.067, 13.62], [0.649, 3.451, 6.319], [0.347, 5.81, 5.608], [7.035, 9.567, 10.016], [4.195, 2.248, 6.508], [9.213, 5.822, 5.924], [9.158, 5.789, 7.55], [6.226, 5.976, 15.112], [9.852, 1.128, 6.075], [5.561, 4.493, 15.385], [2.23, 2.956, 11.284], [8.248, 0.815, 6.248], [3.086, 7.684, 8.263], [8.273, 8.459, 6.229], [10.147, 2.132, 8.351], [1.864, 5.806, 12.006], [4.594, 3.255, 9.486], [3.798, 1.894, 9.068], [7.274, 2.998, 11.252], [3.147, 6.285, 12.895], [7.655, 7.349, 11.537], [9.447, 0.991, 22.035], [5.524, 9.828, 22.736], [9.473, 3.982, 18.843], [4.25, 2.685, 23.933], [5.723, 6.148, 22.423], [9.818, 7.888, 21.49], [0.93, 5.972, 20.271], [0.971, 4.316, 18.994], [3.252, 2.674, 14.86], [1.972, 4.121, 12.397], [7.267, 10.257, 17.447], [3.143, 7.71, 23.679], [0.683, 6.078, 17.818], [1.355, 4.361, 22.24], [5.617, 2.615, 22.393], [8.077, 0.948, 23.571], [0.686, 6.357, 22.223], [4.482, 5.426, 17.834], [0.608, 1.195, 17.682], [9.089, 0.668, 17.938], [2.903, 4.364, 23.542], [3.704, 9.665, 24.128], [9.192, 3.783, 21.712], [7.452, 6.912, 21.376], [0.285, 2.559, 22.5], [1.446, 0.799, 19.412], [6.322, 8.096, 23.224], [7.172, 5.936, 23.92], [4.109, 4.268, 21.897], [6.638, 4.334, 22.016], [3.022, 5.491, 15.825], [9.037, 9.469, 23.533], [1.449, 8.306, 22.77], [3.934, 7.1, 16.975], [8.393, 7.648, 18.626], [4.801, 4.377, 19.6], [7.95, 3.531, 20.131], [8.298, 7.57, 23.094], [8.767, 1.968, 16.35], [9.446, 2.618, 24.052], [0.926, 2.469, 20.33], [1.772, 2.694, 24.105], [1.874, 6.119, 23.984], [1.427, 0.702, 22.564], [3.462, 0.216, 19.343], [6.614, 7.342, 19.566], [7.864, 1.888, 18.994], [5.102, 6.232, 20.348], [10.534, 9.798, 21.971], [4.177, 7.738, 22.021], [5.668, 9.105, 20.319], [7.714, 8.394, 16.769], [6.461, 0.005, 24.31], [3.718, 3.702, 16.758], [5.797, 2.71, 20.299], [2.413, 8.069, 15.838], [9.815, 9.343, 16.958], [3.582, 8.884, 20.154], [1.021, 5.675, 15.946], [6.979, 4.976, 19.17], [8.209, 4.262, 23.418], [1.44, 3.791, 16.937], [6.74, 0.887, 22.006], [3.049, 7.869, 18.629], [5.508, 3.152, 17.776], [6.971, 2.7, 23.901], [9.602, 5.994, 23.43], [4.127, 0.889, 22.057], [4.328, 5.976, 23.942], [0.746, 9.076, 15.475], [3.002, 1.084, 23.704], [10.065, 10.347, 19.691], [7.548, 6.249, 16.039], [1.956, 0.346, 15.229], [3.006, 3.69, 18.935], [4.131, 8.471, 13.503], [0.364, 2.352, 15.31], [10.36, 7.245, 15.426], [7.059, 0.454, 14.085], [5.537, 1.019, 18.61], [10.576, 7.858, 19.148], [1.605, 9.369, 20.466], [7.72, 8.883, 14.868], [5.846, 7.88, 17.698], [4.685, 4.56, 12.961], [10.083, 4.62, 14.97], [7.651, 3.964, 17.001], [7.683, 4.573, 11.577], [0.398, 0.104, 11.451], [5.142, 7.165, 15.293], [9.596, 1.01, 13.697], [9.118, 6.528, 13.722]]}, "notes_on_the_results": {"known_limit": "Where our DFT code holds a lanthanide's 4f shell in the core, it uses pslibrary's PAW files with an added f projector. That projector was set by agreement with VASP, so a repeat in VASP isn't wholly independent. "}, "run_times": ["melt and quench of 2 cells with the learned potential PET-MAD, 64 runs (164 atoms): 2,513 to 6,662 s each on 4 vCPUs (AMD EPYC, Intel Xeon).", "r²SCAN relaxation in our DFT code, 128 runs (164 atoms): 166 to 1,082 s each on 16 vCPUs (AMD EPYC, Intel Xeon).", "HSE06 single point in our DFT code, 4 runs (164 atoms): 564 to 1,004 s each on 16 vCPUs (AMD EPYC, Intel Xeon)."]}